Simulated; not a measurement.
{"formula": "CsCuPS3", "space_group": "P2_1/c", "property": "Bader charges", "method": {"name": "r²SCAN+rVV10, with Bader's analysis of the density", "program": "our DFT code", "known_error": "In our tests on over 100 crystals, our DFT code's and VASP's mean charges of an element differed by 0.01 e in the median, and by about 0.3 e at most, in perchlorates, where our DFT code's match a calculation with all the electrons."}, "notes": ["Sites are numbered by element in the order of the structure's list, and are given only where an element's atoms differ by 0.05 e or more.", "A Bader charge is not an oxidation state: in a salt it's usually smaller, and in an alloy it also counts how the atoms share the space.", "Our own script averages the atoms' charges, and gives any maximum of the density on a bond between two like atoms of a non-metal or metalloid to those atoms.", "The remaining notes are on the crystal's structure and ground state.", "r²SCAN+rVV10 puts Cu's and Ag's filled d levels too high, so such a compound's gap is typically 0.6 to 1.1 eV too narrow, and can close."], "structure": {"cell": {"a": 9.46, "b": 12.731, "c": 10.28, "beta": 103.78}, "sites": [["Cs", "4e", 0.1148, 0.1824, 0.1216], ["Cs", "4e", 0.3639, 0.6532, 0.8306], ["Cu", "4e", 0.0475, 0.0473, 0.4032], ["Cu", "4e", 0.4778, 0.5994, 0.4595], ["P", "4e", 0.217, 0.0375, 0.8351], ["P", "4e", 0.2858, 0.5424, 0.164], ["S", "4e", 0.0047, 0.0759, 0.7611], ["S", "4e", 0.1381, 0.6602, 0.1079], ["S", "4e", 0.2503, 0.572, 0.4832], ["S", "4e", 0.2776, 0.0686, 0.5192], ["S", "4e", 0.342, 0.169, 0.8829], ["S", "4e", 0.4917, 0.5937, 0.242]], "relaxed_in": "r²SCAN+rVV10", "starting_structure": "a calculated one from the Materials Project"}, "values": {"mean_charges_e": {"Cs": 0.83, "Cu": 0.45, "P": 1.26, "S": -0.85}, "charges_of_unlike_sites_e": {"S1": -0.88, "S2": -0.85, "S3": -0.85, "S4": -0.83, "S5": -0.83, "S6": -0.85}, "mean_basin_volumes_Å3": {"Cs": 36.3, "Cu": 14.6, "P": 10.9, "S": 29.5}}, "ground_state": {"method": "r²SCAN+rVV10", "program": "our DFT code", "energy_above_hull_meV_per_atom": 0, "magnetic_order": "none"}, "run_times": {"this_property": ["Our DFT code, r²SCAN+rVV10 single point with Bader charges (48 atoms, 36 k-points): 49 s on 16 vCPUs (AMD EPYC)."]}}